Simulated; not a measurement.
{"formula": "Sr2ZrTe4", "space_group": "Pbam", "property": "band gap under pressure", "method": {"name": "r²SCAN+rVV10, from cells of slightly less and more volume with the shape and atoms relaxed, at 0 K", "program": "dft", "known_error": "In our tests of r²SCAN on nine mostly stiff crystals without moments, the gap's dE/d ln V was on average 1.0 eV from the measured one and its dE/dP 7 meV per GPa, though a soft crystal's error per GPa can be many times that."}, "notes": ["The slopes leave out spin–orbit coupling, which can change them.", "The remaining notes are on the crystal's structure and ground state.", "Without spin–orbit coupling, a narrow gap in r²SCAN+rVV10 of a compound of Sb, Te, Hg or Tl can be too wide as well as too narrow.", "With spin–orbit coupling a gap in r²SCAN+rVV10 is usually too narrow, so it needn't be nearer the real one than the gap without."], "values": {"gap_slope_with_pressure_meV_per_GPa": -72.0, "gap_slope_with_log_volume_eV": 2.72, "least_direct_gap_slope_with_log_volume_eV": 2.72, "hydrostatic_bulk_modulus_GPa": 37.7}, "structure": {"cell": {"a": 8.218, "b": 13.367, "c": 4.445}, "sites": [["Sr", "4g", 0.0968, 0.3206, 0], ["Zr", "2b", 0, 0, 0.5], ["Te", "4g", 0.2282, 0.0511, 0], ["Te", "4h", 0.1186, 0.7975, 0.5]], "relaxed_in": "r²SCAN+rVV10", "starting_structure": "a guess, made by putting other elements into a known structure and scaling its cell"}, "ground_state": {"method": "r²SCAN+rVV10", "program": "dft", "energy_above_hull_meV_per_atom": 88, "band_gap_eV": 0.5, "band_gap_with_spin_orbit_eV": 0.34, "magnetic_order": "none"}, "notes_on_the_results": {"notes": ["With 2% less and more volume (steps of 0.02 in ln V), and the shape and atoms relaxed, the pressure changes by +0.79 and −0.72 GPa, which is a bulk modulus of 37.7 GPa. Each 1% of volume changes a by 0.26%, b by 0.46% and c by 0.28%.", "The r²SCAN+rVV10 gap changes by −55 meV when squeezed and by +54 meV when stretched, so dE/d ln V is 2.72 eV and dE/dP is −72.0 meV per GPa.", "The gap stays direct, so the least direct gap has nearly the same slope."]}, "run_times": {"this_property": ["r²SCAN+rVV10 relaxation in a fixed cell, 6 runs (14 atoms, 72 k-points): from 11 s (1 step) to 31 s (3 steps) on 16 vCPUs, summing to 1.9 min.", "r²SCAN+rVV10 single point with band energies, 3 runs (14 atoms, 48 k-points, bands at 26 k-points): 10 to 11 s each on 16 vCPUs (AMD EPYC), summing to 32 s.", "Together these used 38 vCPU-minutes."]}}